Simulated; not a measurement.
{"material": "amorphous SiO₂/largely crystalline HfO₂ with an oxide layer of 75% Nb and 25% Mo", "family": "dipole layers between amorphous silica and largely crystalline hafnia", "design": {"dopant": "Mo", "codopant": "Nb", "share": 75}, "added_cations_1e14_per_cm2": {"Mo": 1.81, "Nb": 5.44}, "method": "Learned potentials made this structure. NEP89 quenched the two films, and PET-MAD relaxed them, and then, with every mass set to 25 u, melted the middle of the stack at 5000 K, held it at 3200 K for 4.5 ps, cooled it to 1400 K in 9 ps and then to 100 K, and relaxed it. r²SCAN at 500 eV (PAW, Γ point, dipole correction) then relaxed it for up to 12 steps, towards 0.12 eV/Å. Atoms tagged 0 stayed where the potentials put them, and those tagged 2 moved as one body. The undoped stacks' and crystalline oxides' values were calculated beforehand in the DFT code, with the same PAW files. A threshold shift is the vacuum step of a blank, which is the same stack with a layer of HfO₂, less this stack's.", "check_against_measurements": "This method missed its check: for six elements, differences between mean shifts were 0.32 V off, where 0.25 was allowed and predicting no change gives 0.44. That supports a large change's direction, and not its size. The other quantities are unchecked. No measured shift was compared for Mo. No measured shift was compared for Nb.", "limits": "There is no silicon channel, gate metal or fixed charge, and the layer was put at the interface by hand. The potentials have no explicit long-range electrostatics. PET-MAD's energies favour large dipoles more than r²SCAN's do, so it probably exaggerates differences between layers. The slab's free faces can set its gap. The melt's height is fixed by an assumed volume for each oxide, which the added thickness mostly repeats.", "note": "This is one small glass. Its step scatters from glass to glass by 0.6 to 1.2 V, depending on the layer, so only the mean of many is a prediction. A state's shares are as the DFT code divides it among the atoms, and another division would give other shares.", "zero_of_the_shifts": "The blank only adds HfO₂ to HfO₂, which should shift nothing, yet its vacuum step lies 0.26 ± 0.05 V from that of the stack with no layer, for an unknown cause. So the zero of these shifts is unsure by about that much, and those from the blank were mostly more negative than the measured ones. This layer's mean shift is negative from the blank and positive from the stack with no layer, so the calculation doesn't show which way it moves a threshold.", "threshold_shift_of_all_cells_V": {"mean": -0.178, "standard_error": 0.065, "cells": 124, "mean_from_the_stack_with_no_layer": 0.084}, "r2SCAN": {"vacuum_step_hafnia_less_silica_eV": -1.676, "slab_gap_eV": 2.404, "highest_filled_state_shares": {"O": 0.95, "Si": 0.04, "Hf": 0.0, "Nb": 0.0, "Mo": 0.0}, "lowest_empty_state_shares": {"O": 0.38, "Si": 0.0, "Hf": 0.01, "Nb": 0.07, "Mo": 0.54}, "threshold_shift_V": 0.909, "largest_force_left_eV_per_angstrom": 0.094, "dopants": {"Mo": {"effective_coordination_number": 4.29, "oxygen_bond_angstrom": 1.789, "share_of_its_oxygens_on_Si": 0.12, "share_of_its_oxygens_on_Hf": 0.12}, "Nb": {"effective_coordination_number": 5.15, "oxygen_bond_angstrom": 1.947, "share_of_its_oxygens_on_Si": 0.27, "share_of_its_oxygens_on_Hf": 0.57}}, "Si_O_Si_bridges": 43, "oxygens_on_one_Si": 10, "O_O_bonds": 0}, "structure_from_the_learned_potentials": {"cell_angstrom": [10.5, 10.5, 30.0], "elements": "O Si Si O O Si Si O O Si O O O O O O Si Si O O O O O Si O O O O O Si O O Si Si Si O O O O O Si O Si O O Si O Si O O O O O O Si Si Si O Si O Si O O O O O Si Si Si O O O O O Hf O O O O O Hf O Hf O Hf O O O O Hf O O O O O Hf O Hf Hf O Hf O O Hf Hf O O O O Hf O O Hf O O Hf Hf O Hf Hf O Hf Hf O O O Hf O O O O Hf O Hf O O Hf Hf O O O O O O O Nb Nb O O O O O Nb O Nb O O O Mo O Mo O Nb O O O O O O O O Nb O", "tags": "10001001011011011111001100001111101001110010110010011001110010110010011122221221212122121122222112222121121211221221121211111121211221122211111111111111111111111111111111111", "positions_angstrom": [[10.439, 3.914, 10.084], [0.858, 0.258, 6.526], [0.683, 7.931, 6.178], [0.767, 7.976, 7.808], [6.808, 2.104, 12.471], [5.648, 7.048, 6.433], [1.409, 3.101, 6.591], [1.805, 9.063, 12.048], [6.904, 7.275, 5.38], [2.84, 2.718, 12.239], [4.084, 5.257, 17.473], [8.52, 2.298, 8.054], [4.405, 2.83, 11.816], [5.135, 0.26, 11.512], [2.857, 6.079, 7.898], [2.607, 1.38, 13.123], [2.793, 8.199, 12.999], [5.607, 1.817, 11.438], [9.982, 8.503, 12.831], [10.288, 0.42, 12.263], [10.346, 3.455, 6.333], [1.143, 9.414, 5.644], [2.307, 4.036, 13.12], [0.259, 9.474, 11.801], [4.306, 6.373, 5.777], [8.108, 4.556, 6.832], [7.948, 8.412, 7.465], [8.141, 2.042, 5.58], [7.709, 10.204, 11.683], [7.501, 2.502, 9.322], [8.295, 4.6, 11.455], [2.097, 8.154, 9.627], [4.961, 7.006, 11.265], [8.178, 8.204, 5.844], [6.306, 9.706, 11.063], [1.36, 10.481, 8.049], [1.685, 6.778, 5.65], [2.08, 2.706, 10.801], [6.419, 9.474, 9.455], [2.217, 0.059, 15.434], [8.206, 0.493, 6.134], [6.148, 6.028, 7.581], [9.393, 3.472, 11.228], [6.993, 0.261, 7.229], [0.009, 5.923, 12.719], [3.278, 0.364, 14.221], [1.627, 2.932, 8.178], [8.802, 3.104, 6.657], [10.442, 9.43, 10.164], [5.395, 8.51, 7.162], [6.852, 3.969, 9.083], [8.581, 2.218, 10.518], [4.273, 6.884, 9.822], [9.749, 0.4, 6.648], [2.838, 5.842, 6.304], [1.505, 3.736, 9.683], [7.629, 5.911, 10.85], [6.059, 5.814, 11.251], [6.639, 9.308, 7.897], [1.596, 1.596, 5.958], [9.324, 7.056, 12.877], [2.412, 4.269, 6.018], [5.812, 8.307, 11.642], [6.162, 1.783, 9.87], [9.667, 7.594, 5.655], [8.064, 9.692, 5.139], [2.734, 6.668, 9.379], [0.899, 9.18, 8.899], [7.376, 5.182, 8.149], [8.071, 6.119, 9.282], [9.665, 2.834, 12.672], [2.09, 5.252, 9.999], [4.624, 6.527, 23.049], [4.294, 8.276, 24.86], [3.145, 10.027, 24.434], [7.103, 4.777, 24.814], [10.114, 7.182, 16.732], [9.547, 8.28, 24.858], [7.146, 10.03, 22.855], [0.838, 1.09, 20.99], [0.482, 1.277, 23.328], [0.727, 5.01, 21.227], [5.738, 4.776, 23.336], [0.743, 8.156, 21.181], [3.148, 3.026, 24.432], [1.851, 4.782, 24.81], [6.127, 9.838, 19.37], [7.151, 6.521, 22.853], [6.086, 1.406, 20.975], [7.577, 10.169, 20.751], [4.622, 3.027, 23.041], [4.62, 10.029, 23.05], [9.873, 6.53, 23.045], [1.849, 1.277, 24.8], [9.546, 4.782, 24.861], [2.199, 9.908, 20.708], [3.413, 8.262, 21.146], [8.402, 6.527, 24.438], [5.736, 1.279, 23.339], [9.544, 1.273, 24.856], [8.4, 3.028, 24.443], [1.256, 9.218, 18.993], [1.896, 3.031, 22.848], [2.402, 2.87, 20.665], [4.813, 4.838, 19.367], [7.152, 3.027, 22.856], [3.377, 1.076, 20.752], [9.872, 3.031, 23.052], [9.112, 10.04, 19.223], [10.093, 1.433, 19.234], [9.866, 10.027, 23.039], [7.105, 8.276, 24.806], [10.092, 4.796, 19.599], [1.896, 10.024, 22.847], [1.9, 6.526, 22.848], [7.415, 3.108, 20.773], [7.512, 6.531, 20.79], [4.291, 1.281, 24.86], [6.412, 1.05, 15.541], [3.148, 6.526, 24.436], [6.005, 4.746, 21.207], [4.836, 1.044, 19.126], [2.206, 6.502, 20.788], [1.965, 5.424, 15.866], [0.94, 3.165, 19.34], [1.181, 6.148, 18.885], [0.487, 4.781, 23.333], [1.938, 7.205, 13.983], [1.853, 8.279, 24.805], [3.705, 7.05, 12.29], [10.213, 4.946, 15.021], [8.4, 10.026, 24.436], [7.102, 1.281, 24.815], [10.022, 8.302, 19.539], [6.018, 8.219, 21.27], [4.293, 4.773, 24.855], [0.486, 8.28, 23.33], [5.734, 8.278, 23.336], [3.802, 0.826, 17.368], [8.925, 3.155, 19.291], [6.537, 3.689, 18.928], [6.341, 1.433, 17.586], [8.534, 8.339, 21.004], [3.643, 9.725, 19.133], [4.004, 2.946, 19.29], [2.346, 10.204, 17.318], [8.545, 1.176, 12.691], [8.625, 1.37, 20.888], [9.014, 1.673, 17.384], [8.314, 7.127, 11.636], [8.576, 6.802, 14.306], [4.674, 1.051, 14.683], [7.725, 2.948, 17.452], [8.878, 4.686, 17.242], [4.901, 8.242, 19.712], [6.602, 9.49, 15.664], [5.095, 8.156, 17.599], [3.28, 4.767, 20.826], [6.023, 7.865, 16.141], [9.044, 6.557, 19.292], [9.102, 6.033, 15.998], [3.591, 6.769, 19.276], [2.555, 6.339, 17.404], [7.108, 2.992, 15.711], [2.544, 8.108, 16.931], [8.593, 4.814, 21.067], [1.081, 0.891, 17.888], [6.088, 6.616, 19.364], [3.655, 9.359, 13.71], [8.121, 0.792, 14.412], [4.993, 7.192, 14.983], [1.346, 5.41, 14.015], [7.342, 6.67, 16.545]]}, "structure_after_r2SCAN": {"cell_angstrom": [10.5, 10.5, 30.0], "elements": "O Si Si O O Si Si O O Si O O O O O O Si Si O O O O O Si O O O O O Si O O Si Si Si O O O O O Si O Si O O Si O Si O O O O O O Si Si Si O Si O Si O O O O O Si Si Si O O O O O Hf O O O O O Hf O Hf O Hf O O O O Hf O O O O O Hf O Hf Hf O Hf O O Hf Hf O O O O Hf O O Hf O O Hf Hf O Hf Hf O Hf Hf O O O Hf O O O O Hf O Hf O O Hf Hf O O O O O O O Nb Nb O O O O O Nb O Nb O O O Mo O Mo O Nb O O O O O O O O Nb O", "tags": "10001001011011011111001100001111101001110010110010011001110010110010011122221221212122121122222112222121121211221221121211111121211221122211111111111111111111111111111111111", "positions_angstrom": [[10.505, 3.91, 10.131], [0.858, 0.258, 6.526], [0.683, 7.931, 6.178], [0.767, 7.976, 7.808], [6.907, 2.113, 12.445], [5.648, 7.048, 6.433], [1.409, 3.101, 6.591], [1.938, 9.174, 12.026], [6.904, 7.275, 5.38], [2.971, 2.729, 12.198], [4.601, 5.086, 17.424], [8.52, 2.298, 8.054], [4.517, 2.843, 11.739], [5.217, 0.257, 11.522], [2.857, 6.079, 7.898], [2.772, 1.419, 13.142], [2.904, 8.298, 12.988], [5.704, 1.805, 11.426], [10.137, 8.491, 12.794], [10.364, 0.441, 12.303], [10.346, 3.455, 6.333], [1.143, 9.414, 5.644], [2.528, 4.079, 13.045], [0.367, 9.523, 11.798], [4.306, 6.373, 5.777], [8.108, 4.556, 6.832], [7.948, 8.412, 7.465], [8.141, 2.042, 5.58], [7.781, 10.184, 11.693], [7.544, 2.517, 9.332], [8.341, 4.578, 11.456], [2.098, 8.132, 9.631], [5.012, 7.001, 11.268], [8.178, 8.204, 5.844], [6.378, 9.697, 11.07], [1.36, 10.481, 8.049], [1.685, 6.778, 5.65], [2.155, 2.682, 10.795], [6.458, 9.46, 9.462], [2.652, 0.124, 15.531], [8.206, 0.493, 6.134], [6.148, 6.028, 7.581], [9.441, 3.449, 11.247], [6.993, 0.261, 7.229], [0.282, 5.939, 12.619], [3.554, 0.436, 14.186], [1.627, 2.932, 8.178], [8.802, 3.104, 6.657], [10.484, 9.458, 10.182], [5.395, 8.51, 7.162], [6.852, 3.969, 9.083], [8.648, 2.214, 10.502], [4.299, 6.876, 9.839], [9.749, 0.4, 6.648], [2.838, 5.842, 6.304], [1.554, 3.718, 9.69], [7.696, 5.903, 10.866], [6.124, 5.825, 11.268], [6.639, 9.308, 7.897], [1.596, 1.596, 5.958], [9.554, 7.016, 12.819], [2.412, 4.269, 6.018], [5.871, 8.297, 11.642], [6.233, 1.752, 9.859], [9.667, 7.594, 5.655], [8.064, 9.692, 5.139], [2.758, 6.655, 9.385], [0.899, 9.18, 8.899], [7.376, 5.182, 8.149], [8.092, 6.107, 9.285], [9.687, 2.83, 12.702], [2.153, 5.227, 10.008], [5.308, 6.398, 22.99], [4.977, 8.147, 24.801], [3.829, 9.898, 24.375], [7.786, 4.648, 24.755], [10.496, 7.18, 16.74], [10.23, 8.151, 24.798], [7.829, 9.901, 22.795], [1.488, 0.987, 20.972], [1.165, 1.148, 23.268], [1.383, 4.905, 21.179], [6.422, 4.647, 23.276], [1.384, 8.032, 21.101], [3.832, 2.897, 24.372], [2.534, 4.653, 24.751], [6.753, 9.67, 19.373], [7.835, 6.392, 22.793], [6.754, 1.278, 20.913], [8.26, 10.048, 20.681], [5.305, 2.898, 22.982], [5.303, 9.901, 22.99], [10.556, 6.401, 22.985], [2.533, 1.148, 24.741], [10.23, 4.653, 24.801], [2.797, 9.822, 20.639], [4.051, 8.16, 21.092], [9.085, 6.398, 24.378], [6.42, 1.15, 23.28], [10.228, 1.144, 24.796], [9.083, 2.899, 24.383], [1.893, 9.042, 18.907], [2.58, 2.902, 22.789], [3.048, 2.731, 20.61], [5.423, 4.704, 19.282], [7.835, 2.898, 22.797], [4.037, 0.957, 20.776], [10.556, 2.902, 22.993], [9.784, 9.932, 19.15], [10.736, 1.35, 19.153], [10.549, 9.898, 22.98], [7.788, 8.148, 24.747], [10.724, 4.681, 19.584], [2.58, 9.895, 22.788], [2.584, 6.398, 22.788], [8.059, 3.006, 20.698], [8.134, 6.399, 20.724], [4.974, 1.152, 24.801], [6.524, 0.944, 15.707], [3.832, 6.397, 24.376], [6.657, 4.628, 21.145], [5.489, 0.9, 19.142], [2.837, 6.388, 20.722], [2.47, 5.459, 15.763], [1.554, 3.072, 19.32], [1.777, 6.038, 18.798], [1.17, 4.652, 23.274], [2.036, 7.376, 14.027], [2.536, 8.15, 24.745], [3.756, 7.066, 12.312], [10.671, 4.988, 14.984], [9.083, 9.897, 24.377], [7.786, 1.152, 24.756], [10.653, 8.159, 19.428], [6.674, 8.042, 21.225], [4.976, 4.644, 24.796], [1.169, 8.152, 23.27], [6.418, 8.149, 23.276], [4.754, 0.478, 17.157], [9.549, 3.07, 19.199], [7.169, 3.608, 18.866], [7.074, 1.265, 17.758], [9.182, 8.216, 20.912], [4.26, 9.664, 19.117], [4.622, 2.783, 19.2], [3.056, 10.058, 17.304], [8.592, 1.152, 12.735], [9.294, 1.274, 20.795], [9.749, 1.607, 17.292], [8.44, 7.078, 11.666], [8.909, 6.724, 14.287], [4.958, 1.128, 14.56], [8.322, 2.778, 17.384], [9.272, 4.619, 17.106], [5.51, 8.104, 19.698], [6.757, 9.383, 15.494], [5.605, 8.056, 17.607], [3.92, 4.634, 20.744], [6.349, 7.749, 16.058], [9.642, 6.406, 19.24], [9.488, 6.03, 15.978], [4.198, 6.651, 19.218], [3.129, 6.237, 17.297], [7.417, 2.825, 15.787], [3.12, 8.052, 16.867], [9.245, 4.682, 21.046], [2.032, 0.836, 18.138], [6.686, 6.487, 19.305], [3.842, 9.414, 13.666], [8.176, 0.724, 14.444], [5.224, 6.986, 15.048], [1.658, 5.515, 13.922], [7.739, 6.647, 16.498]]}, "run_times": ["melt and quench of 2 cells with the learned potential PET-MAD, 64 runs (173 atoms): 2,499 to 8,274 s each on 4 vCPUs (AMD EPYC, Intel Xeon).", "r²SCAN relaxation, 127 runs (173 atoms): 129 to 1,338 s each on 16 vCPUs (AMD EPYC, Intel Xeon).", "HSE06 single point, 4 runs (173 atoms): 445 to 1,099 s each on 16 vCPUs (AMD EPYC, Intel Xeon)."]}